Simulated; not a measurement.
{"formula": "K2PuAl2Sb4", "space_group": "C2/m", "property": "effective masses", "method": {"name": "r²SCAN+rVV10 without spin–orbit coupling or phonons, as the bare bands' conductivity masses, averaged over each edge's carriers at 300 K", "program": "The DFT code and BoltzTraP2 26.3.1", "known_error": "We have no test on magnets or on f bands, whose masses depend strongly on the functional."}, "notes": ["A carrier's mass is the harmonic mean over directions.", "The distance to the next band is the least at one k-point, among the states within 0.1 eV of the edge.", "The masses are averaged over magnetic domains.", "The moments are held in their order, which a real crystal may have lost at 300 K. Another order, even of nearly the same energy, can halve or double a heavy mass.", "In reality an actinide's 5f bands are much changed by spin–orbit coupling and by correlation, which are left out, so the figures for any edge that is made of them are only a rough guide.", "The remaining notes are on the crystal's structure and ground state.", "A partly filled 5f shell has several states in r²SCAN, and a calculation can end in one that is up to 0.1 eV per atom above the lowest, with another gap and another ranking of the magnetic orders.", "The ground state's two gaps alone don't show whether spin–orbit coupling has inverted the bands.", "r²SCAN+rVV10 can choose the wrong magnetic order, or give one to a crystal that really has none."], "caution": "Some of these results are doubtful; see the notes after them.", "values": {"electron_mass_mₑ": 1.6, "electron_masses_by_direction_mₑ": {"along c": 0.97, "along b": 1.2, "normal to the bc plane": 19}, "electron_density_of_states_mass_mₑ": 2.6, "effective_density_of_conduction_states_at_300_K_per_cm3": 1e+20, "distance_to_the_next_conduction_band_of_its_spin_eV": 0.19, "hole_mass_mₑ": 1.2, "hole_masses_by_direction_mₑ": {"along b": 0.56, "at 4° from c": 1.9, "at 4° from the normal to the bc plane": 7.9}, "hole_density_of_states_mass_mₑ": 5.2, "effective_density_of_valence_states_at_300_K_per_cm3": 3e+20, "distance_to_the_next_valence_band_of_its_spin_eV": 0.06}, "structure": {"cell": {"a": 16.384, "b": 4.361, "c": 8.379, "beta": 108.39}, "sites": [["K", "4i", 0.1307, 0, 0.5538], ["Pu", "2a", 0, 0, 0], ["Al", "4i", 0.3292, 0, 0.0235], ["Sb", "4i", 0.2055, 0, 0.1851], ["Sb", "4i", 0.4853, 0, 0.2494]], "relaxed_in": "r²SCAN+rVV10", "starting_structure": "a calculated one from the Alexandria database"}, "ground_state": {"method": "r²SCAN+rVV10", "program": "dft", "energy_above_hull_meV_per_atom": 42, "magnetic_order": "antiferromagnetic"}, "notes_on_the_results": {"notes": ["HSE06 leaves no gap, so the real crystal may be a semimetal without these band edges.", "The magnetic cell is twice as large as the crystal's primitive cell. That folds the bands, so the next band can be the same one, brought from another wavevector.", "The remaining notes are on the crystal's structure and ground state.", "The ground state's moments on plutonium are the spins alone, without the orbital moments that spin–orbit coupling brings. The real moments on plutonium, and their order, may be quite different, or they may vanish.", "In r²SCAN+rVV10, a gap as narrow as this crystal's is often half the real one, or less."]}, "run_times": {"this_property": ["r²SCAN+rVV10 single point with band energies, 6 runs (18 atoms, 80 k-points, spin-polarised): from 11 min (bands at 1 k-point) to 21 min (bands at 320 k-points) on 16 vCPUs (Intel Xeon), summing to 99 min.", "BoltzTraP2, band interpolation and Boltzmann transport (18 atoms, 14 bands, 584 irreducible k-points): 11 s on 4 vCPUs (AMD EPYC).", "Together these used 26 vCPU-hours."]}}